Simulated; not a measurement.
{"formula": "Mg2TaN3", "space_group": "C2/m", "property": "point defect", "of": {"defect": "Ti on Ta's site"}, "method": {"name": "r²SCAN supercell at one k-point, searched from several starting structures in PBEsol, corrected for its size, and set against HSE06's band edges", "program": "VASP 6.6.1, with our DFT code for the band edges and the permittivity, and pydefect 0.10.1 for the correction", "known_error": "Twenty-four acceptors' levels were 0.26 eV from measured ones on average, and mostly too deep; formation energies were 0.5 eV off for Schottky and Frenkel pairs, nearly all in halides, and a like calculation of neutral oxygen vacancies was 0.8 eV off."}, "notes": ["Charges from +1 to −1 were calculated, in a supercell of 96 atoms whose images lie 10.7 Å apart. There, at one mean-value k-point, away from Γ, VASP relaxed nine defect structures with PBEsol, and then, with r²SCAN, the best at each charge that the defect held. A relaxation stops, often at its first step in the second functional, once it is predicted to gain under 4 meV more in the first or 8 meV in the second, and that gain is counted. One that runs out of steps may have up to 50 meV left. The size correction (after Kumagai and Oba) uses a static permittivity of 22 to 81 by axis.", "Where Ti has a partly filled d or f shell, its levels are less sure, since r²SCAN misplaces such a shell.", "Only the nearest neighbours are listed, so longer bonds may be left out.", "The remaining notes are on the crystal's structure and ground state.", "The gap in r²SCAN is typically 20 to 30% too narrow, by our tests."], "caution": "Some of these results are doubtful; see the notes after them.", "structure": {"cell": {"a": 5.35, "b": 9.251, "c": 5.351, "beta": 109.64}, "sites": [["Mg", "2a", 0, 0, 0], ["Mg", "2d", 0, 0.5, 0.5], ["Mg", "4g", 0, 0.3372, 0], ["Ta", "4h", 0, 0.168, 0.5], ["N", "4i", 0.2308, 0, 0.7377], ["N", "8j", 0.2479, 0.1743, 0.2672]], "relaxed_in": "r²SCAN", "starting_structure": "a guess, made by putting other elements into another crystal's structure, and relaxing or resizing it with learned potentials"}, "values": {"host_band_gap_eV": 2.13, "stable_charges": [0, -1], "transition_levels": [{"charges": "0/-1", "above_valence_band_eV": 0.0, "below_conduction_band_eV": 2.13, "kind": "shallow acceptor"}], "formation_energy_with_fermi_level_at_valence_band_top_eV": {"0": 1.4, "-1": 1.41}, "formation_energy_with_fermi_level_in_mid_gap_eV": 0.34, "growth_for_these_energies": {"favours_the_defect": "most", "chemical_potentials_from_elements_at_0_K_eV": {"Ti": -3.35, "Ta": -3.15}, "in_equilibrium_with": ["N₂ gas at 1000 K and 1 bar", "solid Mg₃N₂ from the Materials Project", "solid MgTiN₂ from the Materials Project"]}}, "ground_state": {"method": "r²SCAN", "program": "our DFT code", "energy_above_hull_meV_per_atom": 0, "magnetic_order": "none"}, "notes_on_the_results": {"notes": ["Aligned by the mean electrostatic potential, HSE06's valence-band top lies 0.52 eV below r²SCAN's, and its conduction-band bottom 0.08 eV above r²SCAN's, whose gap is 1.54 eV with the supercell's settings. These values leave out spin–orbit coupling, which narrows the ground state's gap by 0.03 eV. Unless it is said below, a deep level stays put while those edges move, so its depth changes by that edge's shift.", "The level (0/−1) is shallow: no deeper state of its hole was found by a search that began in PBEsol, and a hydrogen-like model with a calculated band mass of 0.66 free-electron masses binds it by under 0.01 eV.", "At a charge of −1, it has 6 N at 2.08 to 2.13 Å, where Ta had 6 N at 2.09 to 2.12 Å.", "With the Fermi level at the valence-band top, the formation energy is 2.60 eV at a charge of +1. By these runs that charge is never stable, and in a larger cell the defect may not keep it.", "N₂ is taken as no richer than at 1000 K and 1 bar, and all else is at 0 K. With the Fermi level less than 0.73 eV below the conduction-band bottom its energy is below zero, so it would form until it had pushed the Fermi level back."]}, "run_times": {"this_property": ["Our DFT code, r²SCAN single point (12 atoms, 84 k-points): 6 s on 4 vCPUs (AMD EPYC).", "Our DFT code, HSE06 single point with band energies (12 atoms, 84 k-points, bands at 2 k-points): 51 s on 16 vCPUs (AMD EPYC).", "Our DFT code, r²SCAN single point with band energies (12 atoms, 180 k-points, bands at 4 k-points): 6 s on 4 vCPUs (AMD EPYC).", "Our DFT code, r²SCAN DFPT Γ-point phonons, permittivity and Born charges with their ground state (12 atoms, 5×5×5 k-mesh, further k-points of its own for the field's response): 26 s on 16 vCPUs (AMD EPYC).", "pydefect, finite-size charge corrections, 10 runs: 2 to 4 s each on 4 vCPUs (AMD EPYC), summing to 29 s.", "Its runs, timed or not, include those on the perfect crystal, and any on an element, but not those behind its hull of competing phases."]}}